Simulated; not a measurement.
{"material": "rutile TiO₂, as a (100) film at 0% biaxial strain", "wanted": "its permittivity, soft modes and gap, as a capacitor's dielectric", "series": ["rutile TiO₂, as a (hkl) film at 0% biaxial strain: the film's plane changes", "rutile TiO₂, as a (100) film under biaxial strain: the strain changes"], "method": "Plane-wave PAW DFT in VASP 6.6.1 (a patched build, r10), at 0 K and without spin, in a neutral periodic cell, Ti₈O₁₆. It has a cutoff of 600 eV, mostly the GW potentials, a correction for Pulay stress, and 16 k-points, moved a quarter of a step off Γ. The learned potential PET-MAD searched for distortions from 33 shaken starts, and PBEsol relaxed its lowest minimum. Each functional relaxed the atoms and the lattice itself, and went on downhill wherever a vibration at Γ was unstable, alone or with a strain, whose stiffness was taken from the learned potential. So only distortions with this cell's period were tried. The film is a bulk cell with no surfaces, which can stretch and shear out of its plane. Its strain is counted from the stress-free cell's lattice in the same functional, made tetragonal at its own volume, and is positive in tension. Force constants are by central differences: along all 69 directions in PBEsol, and along the soft and polar ones (15 in r²SCAN+rVV10 and 15 in the LDA) in the others, with PBEsol's between the rest. Optical permittivities and Born charges are by perturbation theory, which VASP doesn't have for meta-GGAs. So each permittivity that is labelled r²SCAN+rVV10 has that functional's structure and forces, but PBEsol's optical part and Born charges on that structure. For fields of 1 MV/cm, the atoms are relaxed at fixed strain under the field's forces on their zero-field Born charges, with the symmetry that the field leaves. Gaps are on a finer mesh through Γ. A hybrid's is for the r²SCAN+rVV10 structure, as PBEsol's gap there plus the hybrid's change from it on a coarse mesh. The dielectric-dependent hybrid is PBE0 with its share of exact exchange set to 1 over PBEsol's mean optical permittivity there.", "definitions": "Permittivities are relative and at fixed strain, for one domain with classical ions at 0 K, and have no part from moving walls, hopping defects or carriers. a, b and c are the conventional axes of the ideal rutile structure, as this cell deforms them. Where it shears them, values along a, b and c are along the three perpendicular directions that lie nearest to them. A mean is a third of the trace. A numerical range is for every force constant being 0.1 eV/Å² stiffer or softer, and a permittivity is given as over a value where a direction that carries a dipole is too flat to resolve. The permittivity between two fields is the change in electric displacement over the change in field, each applied to the relaxed cell. An axis's soft mode is the lowest transverse vibration that gives at least a tenth of the ions' permittivity along it, or else the one that gives most. Where several give about a tenth, a slight change in the forces can change which that is. Even with no strain, a film's plane can split equal vibrations, and so their share. Vibrations within 5 per cm of each other count as one. A negative frequency is an imaginary one. A polar distortion is one that allows a polarisation which the ions on their ideal sites wouldn't, and may be only a dopant's off-centring. Shifts are from the nearest ideal sites, less the anions' mean shift. Their polarisation has no part from the electrons, and includes that of the atoms that move around a dopant or vacancy, which isn't ferroelectricity. Space groups hold within 0.012 Å, and coordinations are Hoppe's effective ones. A cell's framework is the bonds of the cations on Ti's sites, up to 1.3 times each one's mean length. The cell counts as its phase while it keeps most of the ideal framework's bonds, gains few others, and keeps roughly its shape, so it may be tilted, distorted, or rebuilt around a dopant.", "known_errors": ["Against measurements, where the first method is judged by marks that were set beforehand. In these checks alone, a cell with any polar distortion counts as having a 1/ε of 0, since none of the measured crystals is ferroelectric.", "1/ε of rutile, anatase, SnO₂ and GeO₂ at room temperature, in r²SCAN+rVV10, PBEsol and the LDA: 7 values are off by a mean 27%, 31% and 21%, or with signs −23%, −31% and −19% (mark 20%). That misses.", "1/ε of rutile, titanates and BaZrO₃ under 50 K, in r²SCAN+rVV10, PBEsol and the LDA: 6 values are off by a mean 32%, 49% and 31%, or with signs −27%, −49% and −2.7% (mark 20%). That misses.", "1/ε between undoped oxides or their axes, in r²SCAN+rVV10, PBEsol and the LDA: 20 changes are off by 23%, 24% and 26% of their mean size (mark 50%); the sign is right in 20, 20 and 20 of 20 (mark 80%). That passes. Scored again afterwards, with each polar cell's own permittivity: 20 changes are off by 24%, 26% and 26% of their mean size; the sign is right in 20, 19 and 20 of 20.", "Anatase's soft mode under strain, with no measurement on strained rutile, in r²SCAN+rVV10, PBEsol and the LDA: 3 changes are off by 113%, 121% and 62% of their mean size (mark 50%); the sign is right in 3, 3 and 3 of 3 (mark 100%). That misses.", "SrTiO₃'s permittivity between ±1 MV/cm at room temperature, from a fit that is probably extrapolated, and which of two directions in rutile a field lowers more, in r²SCAN+rVV10, PBEsol and the LDA: 1 value is off by 39%, 54% and 17%, or with signs 39%, 54% and 17% (mark 30%); the sign is right in 1, 1 and 1 of 1 (mark 100%). That misses.", "Undoped oxides' soft modes at room temperature, in r²SCAN+rVV10, PBEsol and the LDA: 11 values are off by a mean 17%, 27% and 15%, or with signs −14%, −27% and −9% (mark 15%). That misses.", "Lattice constants from rutile to RuO₂, IrO₂ and SnO₂, in r²SCAN+rVV10, PBEsol and the LDA: 6 changes are off by 10%, 17% and 16% of their mean size (mark 20%); the sign is right in 6, 6 and 6 of 6 (mark 100%). That passes.", "Undoped oxides' lattice constants at room temperature, in r²SCAN+rVV10, PBEsol and the LDA: 12 values are off by a mean 0.2%, 0.3% and 1.2%, or with signs −0.2%, −0.3% and −1.2% (mark 0.5%). That passes.", "Undoped oxides' optical permittivity, which for the first method is PBEsol's on its structure, in r²SCAN+rVV10, PBEsol and the LDA: 7 values are off by a mean 15%, 16% and 15%, or with signs 15%, 16% and 15% (mark 10%). That misses.", "Undoped oxides' gaps, mostly optical ones, in HSE06, the dielectric-dependent hybrid, r²SCAN+rVV10, PBEsol and the LDA: 18 values are off by a mean 8%, 6%, 29%, 42% and 40%, or with signs −2.6%, 3.0%, −29%, −42% and −40% (mark 10%); 11 changes are off by 38%, 20%, 38%, 48% and 43% of their mean size (mark 50%); the sign is right in 10, 11, 10, 9 and 10 of 11 (mark 80%). That passes.", "Undoped rutile TiO₂ is much too soft here. Its permittivity in r²SCAN+rVV10 is about 270 along a and 440 along c, against a measured 90 and 167 at room temperature, and 115 and 251 at 4 K (Samara and Peercy). So it probably turns polar too readily with strain or dopants. In PBEsol even the stress-free crystal distorts, by its vibration at (½, ½, ¼), which the real one doesn't.", "A ferroelectric cell's permittivity is that of one frozen domain. So a dopant or strain that makes it more polar can lower it here, and yet raise it at room temperature, by bringing the Curie point nearer. No such permittivity has a check against measurements.", "A finer k-mesh moved a soft mode's force constant by up to 0.1 eV/Å² in rutile, anatase and SrTiO₃, which is about 3% of a permittivity of 100, and 30% of one of 1,000. Equivalent axes can differ by as much. Four cases were repeated whole on finer meshes, which moved their gaps by under 1%.", "In the first 63 repeats in Quantum ESPRESSO, with other potentials, PBEsol's 1/ε differed by a median 3%. Soft crystals differed more: KTaO₃'s permittivity was about 330 here and 2,500 there, and BaO's 109 and 75.", "The learned potential slightly favours polar forms. Of the first 135 cells that were searched again from another seed, two ended lower, by 1 and 4 meV per formula unit. "], "doubts": ["Some of these results are doubtful; see the notes after them."], "static_permittivity_normal_to_the_film": {"r²SCAN+rVV10": 267, "PBEsol": 294, "LDA": 195}, "static_permittivity_along_a_b_c": {"r²SCAN+rVV10": [267, 268, 440], "PBEsol": [294, 298, 900], "LDA": [195, 196, 336]}, "mean_static_permittivity": {"r²SCAN+rVV10": 325, "PBEsol": 498, "LDA": 242}, "optical_permittivity_along_a_b_c": {"PBEsol on the r²SCAN+rVV10 structure": [7.4, 7.4, 8.85], "PBEsol": [7.29, 7.29, 8.8], "LDA": [7.44, 7.44, 8.87]}, "normal to the film": {"static_permittivity's_numerical_range": {"r²SCAN+rVV10": [250, 288], "PBEsol": [272, 321], "LDA": [186, 206]}, "permittivity_between_fields_of_±1_MV_per_cm": {"r²SCAN+rVV10": 211, "PBEsol": 264, "LDA": 176}, "polarisation_gained_in_each_field_uC_per_cm2": {"r²SCAN+rVV10": [18.62, 18.62], "PBEsol": [23.28, 23.28], "LDA": [15.52, 15.52]}, "energy_stored_in_each_field_J_per_cm3": {"r²SCAN+rVV10": [8.18, 8.18], "PBEsol": [9.42, 9.42], "LDA": [7.35, 7.35]}}, "soft_mode_along_a_b_c_per_cm": {"r²SCAN+rVV10": [111, 111, 106], "PBEsol": [106, 103, 73], "LDA": [130, 129, 123]}, "its_share_of_the_ions'_permittivity": {"r²SCAN+rVV10": [0.99, 0.99, 1.0], "PBEsol": [0.93, 0.93, 1.0], "LDA": [0.97, 0.97, 1.0]}, "the_cell's_lowest_and_highest_optical_vibration_per_cm": {"PBEsol": [-9, 795]}, "gap_eV": {"r²SCAN+rVV10": 2.21, "PBEsol": 1.87, "LDA": 1.84, "HSE06": 3.4, "dielectric-dependent hybrid": 3.0}, "dielectric-dependent_hybrid's_share_of_exact_exchange": 0.127, "space_group": {"r²SCAN+rVV10": "P4_2/mnm", "PBEsol": "I2_12_12_1", "LDA": "P4_2/mnm"}, "a_b_c_A": {"r²SCAN+rVV10": [4.584, 4.584, 2.951], "PBEsol": [4.593, 4.593, 2.939], "LDA": [4.551, 4.552, 2.919]}, "angles_deg": {"r²SCAN+rVV10": [90.0, 90.0, 90.0], "PBEsol": [90.0, 90.0, 90.0], "LDA": [90.0, 90.0, 90.0]}, "volume_per_formula_unit_A3": {"r²SCAN+rVV10": 31.0, "PBEsol": 31.0, "LDA": 30.24}, "mean_polar_shift_of_Ti_along_a_b_c_A": {"r²SCAN+rVV10": [0.0, 0.0, 0.0], "PBEsol": [0.0, 0.0, 0.0], "LDA": [0.0, 0.0, 0.0]}, "saddles_that_it_left": {"PBEsol": ["P4_2/mnm, with a vibration of 25i per cm, for a gain of 0.05 meV per formula unit", "C2/m, with a vibration of 16i per cm, for a gain of 0.01 meV per formula unit"]}, "as_a_film": {"normal_along_a_b_c": [1.0, 0.0, 0.0], "mean_stress_in_the_plane_GPa": {"r²SCAN+rVV10": 0.0, "PBEsol": 0.0, "LDA": 0.0}, "energy_over_the_stress-free_cell_meV_per_formula_unit": {"r²SCAN+rVV10": 0.0, "PBEsol": 0.0, "LDA": 0.0}}, "what_explains_them_in_r²SCAN+rVV10": {"by_element": {"Ti": {"mean_bond_A": 1.954, "shortest_bond_A": 1.945, "coordination": 6.0, "largest_shift_A": 0.0, "mean_PBEsol_born_charge_along_a_b_c_e": [6.28, 6.29, 7.65]}, "O": {"largest_shift_A": 0.0, "mean_PBEsol_born_charge_along_a_b_c_e": [-3.14, -3.14, -3.83]}}, "framework's_bonds": {"ideal": 48, "lost": 0, "new": 0}, "valence_edge": {"over_the_mean_potential_at_the_oxygen_cores_eV": 122.78, "elements'_shares": {"O": 0.97}}, "conduction_edge": {"over_the_mean_potential_at_the_oxygen_cores_eV": 124.99, "elements'_shares": {"Ti": 0.96}}}, "changes": {"from": "rutile TiO₂, stress-free", "1000 over the mean static permittivity": {"r²SCAN+rVV10": 0.0, "PBEsol": -0.1, "LDA": 0.0, "methods_agree_on_the_sign": "too close to tell"}, "the gap, in eV": {"r²SCAN+rVV10": 0.0, "PBEsol": 0.0, "LDA": 0.0, "HSE06": 0.0, "dielectric-dependent hybrid": 0.0, "methods_agree_on_the_sign": "too close to tell"}}, "r²SCAN+rVV10_structure": {"cell_A": [[4.584, 4.584, 0.0], [4.584, -4.584, 0.0], [-4.584, 0.0, -5.901]], "fractional_positions": {"Ti": "0.3750 0.8750 0.7500; 0.1250 0.6250 0.2500; 0.8750 0.3750 0.7500; 0.2500 0.2500 0.5000; 0.6250 0.1250 0.2500; 0.0000 0.0000 0.0000; 0.7500 0.7500 0.5000; 0.5000 0.5000 0.0000", "O": "0.3750 0.1794 0.7500; 0.3750 0.5706 0.7500; 0.0544 0.7500 0.5000; 0.4456 0.7500 0.5000; 0.1250 0.3206 0.2500; 0.1250 0.9294 0.2500; 0.1956 0.5000 0.0000; 0.8750 0.0706 0.7500; 0.8750 0.6794 0.7500; 0.5544 0.2500 0.5000; 0.9456 0.2500 0.5000; 0.6250 0.4294 0.2500; 0.3044 0.0000 0.0000; 0.6956 0.0000 0.0000; 0.6250 0.8206 0.2500; 0.8044 0.5000 0.0000"}}, "notes_on_the_results": {"doubts": ["In PBEsol a vibration is so flat that the space group, and the directions of any tilts or polarisation, aren't settled."]}, "run_times": ["a search with the learned potential PET-MAD, 2 runs (24 atoms): 61 to 63 s each on 16 vCPUs (AMD EPYC).", "PBEsol relaxation in VASP, 8 runs (24 atoms): 339 to 577 s each on 16 vCPUs (AMD EPYC, Intel Xeon).", "PBEsol forces on displaced atoms in VASP, 20 runs (24 atoms): 512 to 1,079 s each on 16 vCPUs (AMD EPYC, Intel Xeon).", "r²SCAN+rVV10 relaxation in VASP, 2 runs (24 atoms): 1,129 to 1,492 s each on 16 vCPUs (AMD EPYC).", "PBEsol permittivity and Born charges by perturbation theory in VASP, 3 runs (24 atoms): 856 to 1,401 s each on 16 vCPUs (AMD EPYC, Intel Xeon).", "r²SCAN+rVV10 forces on displaced atoms in VASP, 5 runs (24 atoms): 361 to 830 s each on 16 vCPUs (AMD EPYC, Intel Xeon).", "r²SCAN+rVV10 relaxation under constant forces in VASP (24 atoms): 1,115 s on 16 vCPUs (AMD EPYC).", "r²SCAN+rVV10 levels on a fine mesh in VASP (24 atoms): 516 s on 16 vCPUs (AMD EPYC).", "PBEsol relaxation under constant forces in VASP (24 atoms): 708 s on 16 vCPUs (AMD EPYC).", "PBEsol levels on a fine mesh in VASP, 3 runs (24 atoms): 196 to 295 s each on 16 vCPUs (AMD EPYC).", "LDA relaxation in VASP, 2 runs (24 atoms): 572 to 877 s each on 16 vCPUs (AMD EPYC).", "LDA forces on displaced atoms in VASP, 2 runs (24 atoms): 286 to 752 s each on 16 vCPUs (AMD EPYC, Intel Xeon).", "LDA permittivity and Born charges by perturbation theory in VASP (24 atoms): 1,077 s on 16 vCPUs (AMD EPYC).", "LDA relaxation under constant forces in VASP (24 atoms): 253 s on 16 vCPUs (AMD EPYC).", "LDA levels on a fine mesh in VASP (24 atoms): 273 s on 16 vCPUs (AMD EPYC).", "HSE06 single point in VASP, 2 runs (24 atoms): 660 to 667 s each on 32 vCPUs (AMD EPYC).", "dielectric-dependent hybrid single point in VASP (24 atoms): 516 s on 32 vCPUs (AMD EPYC)."]}